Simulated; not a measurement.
{"formula": "CaZrSi2O7", "space_group": "C2", "property": "dielectric response", "method": {"name": "r²SCAN perturbation theory, at 0 K", "program": "dft", "known_error": "In our tests against measurements, in r²SCAN, electronic permittivities under 5, in transition metals' compounds, were typically 10% off (4 crystals), and static ones under 20 were 4% off (85, mostly measured at room temperature)."}, "notes": ["The indices and the reflectance, at normal incidence, hold well below the gap and above the vibrations, and the polarisability is by Clausius and Mossotti's relation. A single permittivity is a mean over directions, and the single index and the reflectance follow from the mean electronic permittivity. The principal indices are listed lowest first, and the birefringence is their spread.", "Tensors have x along a and y in the plane of a and b, and a Born tensor is that of the atom at its site's listed position, with a row for each direction of the field. An element's sites are numbered in the structure's order.", "The listed frequencies are harmonic, at Γ and transverse, with each degenerate set given once. Stability away from Γ wasn't calculated.", "The static permittivity is for a cell that keeps its shape, so it leaves out any part from a piezoelectric strain.", "The remaining notes are on the crystal's structure and ground state.", "The gap in r²SCAN is typically 20 to 30% too narrow, by our tests."], "structure": {"cell": {"a": 6.855, "b": 8.675, "c": 4.69, "beta": 101.52}, "sites": [["Ca", "2a", 0, 0, 0], ["Zr", "2a", 0, 0.6084, 0], ["Si", "4c", 0.2132, 0.2858, 0.4186], ["O", "2b", 0, 0.2338, 0.5], ["O", "4c", 0.1247, 0.7929, 0.2802], ["O", "4c", 0.1909, 0.4469, 0.2366], ["O", "4c", 0.235, 0.6464, 0.7872]], "relaxed_in": "r²SCAN", "starting_structure": "a measured one from the Crystallography Open Database"}, "values": {"static_permittivity": 11.1, "electronic_permittivity": 3.17, "ionic_permittivity": 7.94, "refractive_index": 1.78, "principal_refractive_indices": [1.753, 1.79, 1.799], "birefringence": 0.046, "reflectance_below_the_gap": 0.079, "electronic_polarisability_Å3_per_formula_unit": 13.7, "static_permittivity_tensor": [[13.8, 0, -2.7], [0, 8.81, 0], [-2.7, 0, 10.8]], "electronic_permittivity_tensor": [[3.22, 0, 0.05], [0, 3.21, 0], [0.05, 0, 3.09]], "born_charges_e": [{"site": "Ca", "mean": 2.44, "tensor": [[2.62, 0, 0.22], [0, 2.59, 0], [0.15, 0, 2.09]]}, {"site": "Zr", "mean": 5.05, "tensor": [[5.28, 0, 0.11], [0, 5.13, 0], [0.24, 0, 4.73]]}, {"site": "Si", "mean": 3.6, "tensor": [[3.59, -0.52, -0.02], [-0.3, 3.45, -0.44], [-0.06, -0.13, 3.76]]}, {"site": "O1", "mean": -1.97, "tensor": [[-3.08, 0, 0.47], [0, -1.34, 0], [0.51, 0, -1.48]]}, {"site": "O2", "mean": -2.11, "tensor": [[-1.67, -0.27, -0.67], [-0.26, -2.09, -0.43], [-0.67, -0.43, -2.58]]}, {"site": "O3", "mean": -2.13, "tensor": [[-1.75, 0.64, -0.32], [0.65, -2.72, 1.05], [-0.37, 0.97, -1.93]]}, {"site": "O4", "mean": -2.11, "tensor": [[-2.59, -0.39, 0.61], [-0.26, -1.83, 0.55], [0.65, 0.6, -1.93]]}], "infrared_active_frequencies_cm-1": [83, 152, 152, 185, 202, 209, 235, 260, 287, 302, 342, 364, 365, 373, 404, 430, 454, 488, 501, 530, 545, 574, 673, 860, 885, 910, 920, 938, 972, 1038], "permittivity_that_each_adds": [2.08, 0.05, 0.01, 0.05, 0.12, 0.39, 0.5, 0.6, 1.34, 0.04, 0.73, 0.17, 0.06, 0.01, 0.08, 0.0, 0.4, 0.03, 0.0, 0.07, 0.03, 0.21, 0.02, 0.17, 0.31, 0.04, 0.32, 0.01, 0.0, 0.07], "other_optical_frequencies_cm-1": [], "highest_polar_longitudinal_frequency_cm-1": 1103}, "measured": ["Measured: refractive index 1.736 (gittinsite, at 589 nm)."], "ground_state": {"method": "r²SCAN", "program": "dft", "energy_above_hull_meV_per_atom": 9, "magnetic_order": "none"}, "notes_on_the_results": {"notes": ["Of the 7.94 that the ions add to the mean permittivity, 2.08 comes from the vibration at 83 cm⁻¹ (kinetic energy 77% Ca and 10% O), 1.34 from that at 287 cm⁻¹ (54% O, 29% Zr and 15% Ca) and 0.73 from that at 342 cm⁻¹ (67% O and 17% Zr). The polar vibrations' mean frequency, weighted by what each adds and taken over inverse squares, is 148 cm⁻¹.", "The lowest optical vibration's kinetic energy is 77% Ca and 10% O, and the highest one's 87% O and 13% Si."]}, "run_times": {"this_property": ["r²SCAN DFPT Γ-point phonons, permittivity and Born charges with their ground state (11 atoms, 75 k-points, 75-point k-mesh for the density and further k-points of its own for the field's response): 24 s on 16 vCPUs (AMD EPYC)."]}}